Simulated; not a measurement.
{"formula": "Sr2PdPt3Zn4", "space_group": "P-4m2", "property": "relaxed structure and formation energy", "method": {"name": "r²SCAN", "program": "our DFT code", "known_error": "On alloys and other crystals with few anions or none in our tests, it missed measured formation enthalpies by 0.05 eV per atom and volumes by 1.5% on average. Its competing phases and elements may have used any of our builds. Put on one zero, their energies agreed within 0.13 meV per atom in nine of ten, but about one magnetic run in fifty ended in another state."}, "notes": ["A learned potential took the relaxation's first steps, and DFT finished it. No distortion of lower symmetry was looked for, except any that an order of spins or orbitals brings, so the crystal may be unstable against one.", "The values with spin–orbit coupling rest on a further run, with no atom moved. All the others leave it out. In our tests on six compounds, our DFT code and VASP differed by 0.01 eV per atom on average in the coupling's effect on the formation energy.", "The hull is built from a list of measured and predicted phases of these elements, in the same method. Most of those were relaxed by a learned potential and then loosely by DFT, which in a few left the potential's cell as it was.", "In our tests the cohesive energies of 22 transition metals missed by 0.4 eV per atom on average, and a compound carries its elements' errors in proportion.", "The states at the Fermi level are averaged over about 0.1 eV.", "A label such as Pt1 counts that element's sites, in the structure's order.", "Our list of phases has no other structure of this formula, so none was compared."], "structure": {"cell": {"a": 4.305, "c": 10.487}, "sites": [["Sr", "2g", 0, 0.5, 0.2463], ["Pd", "1a", 0, 0, 0], ["Pt", "1b", 0.5, 0.5, 0], ["Pt", "2g", 0, 0.5, 0.6316], ["Zn", "1c", 0.5, 0.5, 0.5], ["Zn", "1d", 0, 0, 0.5], ["Zn", "2g", 0, 0.5, 0.8715]], "relaxed_in": "r²SCAN", "before_relaxation": {"source": "a calculated one from the Alexandria database", "space_group": "P-4m2", "cell": {"a": 4.348, "c": 10.617}, "sites": [["Sr", "2g", 0, 0.5, 0.2456], ["Pd", "1a", 0, 0, 0], ["Pt", "1b", 0.5, 0.5, 0], ["Pt", "2g", 0, 0.5, 0.6326], ["Zn", "1c", 0.5, 0.5, 0.5], ["Zn", "1d", 0, 0, 0.5], ["Zn", "2g", 0, 0.5, 0.8717]]}}, "values": {"formation_energy_eV_per_atom": -0.739, "energy_above_hull_meV_per_atom": 0, "cohesive_energy_eV_per_atom": 3.8, "band_gap_eV": 0.0, "states_at_fermi_level_per_eV_per_atom": 0.31, "unenhanced_sommerfeld_coefficient_mJ_per_K2_per_mol_of_atoms": 0.72, "density_g_per_cm3": 9.64, "volume_Å3_per_atom": 19.44, "magnetic_order": "none", "formation_energy_with_spin_orbit_eV_per_atom": -0.711, "band_gap_with_spin_orbit_eV": 0.0, "states_at_fermi_level_with_spin_orbit_per_eV_per_atom": 0.31, "dimensions_of_bonding": 3, "is_polar": false, "nearest_neighbours_Å": {"Pt–Zn": 2.52, "Pd–Zn": 2.54, "Sr–Zn": 3.29}, "neighbours": {"Sr": "8 Zn (4 at 3.29 and 4 at 3.42 Å), 6 Pt (4 at 3.30 and 2 at 3.36 Å) and 2 Pd at 3.36 Å", "Pd": "4 Zn at 2.54 Å, 4 Pt at 3.04 Å and 4 Sr at 3.36 Å [distorted cuboctahedron]", "Pt1": "4 Zn at 2.54 Å, 4 Pd at 3.04 Å and 4 Sr at 3.36 Å [distorted cuboctahedron]", "Pt2": "5 Zn (1 at 2.52 and 4 at 2.56 Å) and 4 Sr at 3.30 Å", "Zn1 and Zn2": "4 Pt at 2.56 Å, 4 Zn at 3.04 Å and 4 Sr at 3.42 Å [distorted cuboctahedron]", "Zn3": "3 Pt (1 at 2.52 and 2 at 2.54 Å), 2 Pd at 2.54 Å and 4 Sr at 3.29 Å"}, "lowest_mixture_of_other_formulas": [{"formula": "SrPtZn", "space_group": "P6_3/mmc", "share_of_atoms": 0.4, "formation_energy_eV_per_atom": -0.778, "structure_is_from": "Alexandria"}, {"formula": "PdZn", "space_group": "P4/mmm", "share_of_atoms": 0.2, "formation_energy_eV_per_atom": -0.596, "structure_is_from": "the Materials Project"}, {"formula": "SrPt3Zn2", "space_group": "P6/mmm", "share_of_atoms": 0.2, "formation_energy_eV_per_atom": -0.828, "structure_is_from": "Alexandria"}, {"formula": "SrPt2Zn3", "space_group": "P6/mmm", "share_of_atoms": 0.2, "formation_energy_eV_per_atom": -0.689, "structure_is_by_analogy": true}], "energy_above_that_mixture_meV_per_atom": -5}, "notes_on_the_results": {"notes": ["The formation energy is relative to fcc Sr (ferromagnetic in r²SCAN, unlike the real metal; the moments lower that metal by about 8 meV per Sr atom), fcc Pd (ferromagnetic in r²SCAN, unlike the real metal; the moments lower that metal by about 10 meV per Pd atom), fcc Pt and hcp Zn.", "The relaxed crystal is itself among the listed phases, one from Alexandria.", "No lower state came from starting with parallel spins."]}, "run_times": {"relaxation_and_ground_state": ["The learned potential PET-MAD, first guess at the structure, which DFT may not use (10 atoms): 9 s on 4 vCPUs (AMD EPYC).", "Our DFT code, r²SCAN single point, 5 runs (10 atoms): from 15 s (64 k-points, spin-polarised) to 32 s (432 k-points) on 4 vCPUs (AMD EPYC), summing to 1.8 min.", "Our DFT code, r²SCAN relaxation (10 atoms, 196 k-points, 5 steps): 32 s on 4 vCPUs (AMD EPYC).", "Our DFT code, r²SCAN single point with band energies (10 atoms, 256 k-points, bands at 115 k-points): 21 s on 16 vCPUs (Intel Xeon).", "Our DFT code, r²SCAN single point with density of states (10 atoms, 147 k-points, 1,176-point k-mesh for the density of states): 11 s on 16 vCPUs (AMD EPYC).", "Our DFT code, r²SCAN+SOC single point with density of states (10 atoms, 147 k-points, 1,176-point k-mesh for the density of states): 43 s on 16 vCPUs (AMD EPYC).", "Together these used 30 vCPU-minutes."]}}